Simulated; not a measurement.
{"material": "amorphous Zr₆₉Si₃₁ oxide", "family": "amorphous high-κ oxides", "design": {"base": "Zr", "second": "Si", "second_percent": 31, "third": null, "third_percent": 0, "fourth": null, "fourth_percent": 0, "nitrogen": 0}, "nominal_atomic_percent": {"O": 66.67, "Si": 10.33, "Zr": 23.0}, "method": "One cell of this glass, which learned potentials quenched from the melt and DFT then relaxed. One cell's values scatter about the glass's. Springs kept the hot anions from pairing. So fast a quench leaves more disorder than a real glass has, and the composition may really crystallise or unmix. VASP then calculated the cells in r²SCAN+rVV10 at one k-point, without spin. A cell counts as relaxed if no force is over 0.15 eV/Å. A learned potential proposes how the ions follow a strain or a field, and directions in which it slides are pinned. That can leave one cell's modulus a fifth too high. The moduli are Voigt's averages, an upper bound. Neighbours are counted within 1.32 times the cation's usual distance to its three nearest anions, and their means are over the cations. The mean bond length averages each kind of bond's median. The formation energy is from the elements' crystals and molecules, whose runs had their own cutoff and k-meshes, with no correction. The electrons' responses are plain r²SCAN's. The spectrum is of independent electrons on a finer mesh, with the empty bands raised by HSE06's shift. Tauc's line is fitted where α is 30,000 to 200,000 per cm, and no gap is given where it ends well below the cells' lowest transitions. The index is at 633 nm, from ε∞ in a finite field, with that spectrum's dispersion.", "check_against_measurements": {"summary": "Against measurements on dense films and bulk glasses of oxides and oxynitrides, this method's mean error, and its root-mean-square error in a change, were: density 1% low and 5% (45 cases); Young's modulus 18% low and 21% (29 cases); index 1% high and 3% (34 cases); dielectric constant κ 3% low and 37% (76 cases); Tauc gap 13% low and 23% (31 cases, and 1 with no value). Over amorphous materials of all sorts, they were 1% high and 2% for 50 bond lengths, and 1% high and 13% for 53 coordination numbers. No formation energy or thermal conductivity was compared.", "properties": {"density": {"bar": "met", "least_change_taken_as_resolved": "12%"}, "Young's modulus": {"bar": "missed, with an error in a change of 21% (23% among films), against a bar of 11% and 64% for predicting no change", "least_change_taken_as_resolved": "26%"}, "refractive index": {"bar": "missed, with an error in a change of 4.1% among films, against a bar of 3.5% and 19% for predicting no change", "least_change_taken_as_resolved": "7%"}, "dielectric constant κ": {"bar": "missed, with an error in a change of 37% (45% among films), against a bar of 15% and 90% for predicting no change", "least_change_taken_as_resolved": "57%"}, "Tauc gap": {"bar": "missed, with an error in a change of 23%, against a bar of 9% and 39% for predicting no change", "least_change_taken_as_resolved": "26%"}, "mean bond length": {"bar": "missed, with an error in a change of 2.7% among films, against a bar of 2% and 22% for predicting no change", "least_change_taken_as_resolved": "4%"}, "mean coordination number": {"bar": "missed, with an error in a change of 13% (15% among films), against a bar of 10% and 69% for predicting no change", "least_change_taken_as_resolved": "17%"}}}, "known_limit": "In the comparison with measurements, five of nine films with much La or Zr had a calculated κ of 1.6 to 1.8 times the measured one, though two of LaLuO₃ had a third too little. So a rise in κ that comes from adding either may not be real.", "atoms_in_the_cell": {"O": 66, "Si": 10, "Zr": 23}, "density_g_per_cm3": 4.377, "youngs_modulus_gpa": 98.229, "mean_coordination": 5.455, "mean_bond_length_angstrom": 2.009, "formation_energy_ev_per_atom": -3.401, "static_dielectric_constant": 15.057, "refractive_index": 1.956, "tauc_gap_ev": 5.219, "bulk_modulus_gpa": 81.75, "shear_modulus_gpa": 37.788, "electronic_dielectric_constant": 3.718, "hse06_gap_between_levels_at_gamma_ev": 5.245, "failures": [], "structure_from_the_learned_potential": {"cubic_cell_side_angstrom": 10.957, "positions_angstrom": {"O": [[1.996, 8.982, 2.703], [3.507, 4.139, 8.9], [7.987, 2.3, 9.32], [9.499, 9.916, 7.562], [1.835, 0.651, 2.466], [1.899, 5.172, 4.776], [0.691, 8.891, 6.796], [5.59, 6.309, 9.599], [10.498, 7.78, 9.345], [6.748, 0.118, 8.595], [0.579, 1.496, 4.921], [1.458, 5.11, 1.78], [0.778, 7.723, 0.474], [7.978, 4.755, 10.636], [10.513, 3.675, 1.257], [7.424, 1.903, 1.344], [3.279, 2.709, 4.414], [2.387, 2.676, 10.778], [5.333, 8.905, 2.049], [4.665, 4.974, 6.005], [8.693, 3.64, 6.685], [7.901, 7.157, 10.745], [1.26, 5.747, 9.818], [5.455, 9.143, 10.102], [4.738, 9.631, 6.339], [2.717, 8.368, 5.148], [8.464, 10.211, 1.749], [6.818, 9.748, 4.023], [5.13, 0.536, 1.031], [6.298, 1.305, 3.665], [9.335, 5.751, 8.044], [3.577, 10.404, 8.449], [6.272, 4.292, 8.155], [10.039, 1.318, 2.602], [4.619, 1.797, 9.597], [9.665, 1.023, 0.022], [2.197, 0.098, 6.346], [10.944, 10.069, 1.304], [4.901, 4.054, 2.71], [8.783, 9.673, 10.153], [3.524, 6.991, 0.511], [8.987, 1.598, 4.962], [10.317, 3.627, 3.997], [10.256, 1.418, 7.75], [6.469, 6.183, 1.585], [7.172, 9.803, 6.354], [6.14, 7.604, 4.992], [0.896, 4.24, 7.039], [4.558, 1.36, 6.838], [0.104, 6.604, 6.011], [6.928, 1.799, 6.402], [10.442, 3.493, 9.803], [7.282, 3.698, 4.542], [10.792, 9.997, 4.591], [3.757, 6.727, 3.331], [0.383, 6.92, 3.232], [2.146, 8.208, 9.075], [8.833, 8.017, 5.377], [8.236, 4.392, 2.02], [2.382, 1.804, 8.312], [4.202, 10.681, 4.111], [2.512, 10.188, 0.358], [4.596, 7.645, 7.743], [9.341, 6.527, 1.585], [2.502, 6.357, 7.118], [7.578, 7.704, 7.959]], "Si": [[3.229, 2.668, 9.418], [1.617, 10.219, 1.692], [7.988, 2.745, 5.593], [7.372, 8.656, 5.164], [1.364, 5.561, 6.245], [3.219, 0.703, 7.469], [7.933, 5.814, 1.021], [9.73, 0.223, 1.453], [10.28, 2.019, 4.049], [1.075, 7.346, 9.85]], "Zr": [[4.596, 8.512, 4.009], [4.405, 5.587, 7.875], [6.609, 3.209, 2.764], [9.688, 7.683, 7.309], [8.822, 2.955, 0.304], [4.228, 10.689, 10.506], [6.532, 10.828, 2.218], [2.56, 0.986, 4.275], [3.81, 4.694, 4.287], [2.877, 8.608, 7.211], [10.494, 5.116, 2.713], [2.218, 6.997, 1.97], [8.805, 0.291, 8.991], [7.496, 5.837, 8.945], [6.057, 9.084, 8.0], [5.803, 0.239, 5.439], [6.244, 2.254, 8.309], [10.249, 3.514, 7.843], [5.411, 7.425, 0.405], [0.734, 8.265, 4.681], [9.62, 8.28, 0.231], [1.064, 4.135, 10.94], [10.922, 10.842, 6.402]]}}, "structure_relaxed_by_dft": {"cubic_cell_side_angstrom": 10.923, "positions_angstrom": {"O": [[2.006, 8.971, 2.72], [3.39, 4.168, 9.03], [7.99, 2.313, 9.273], [9.476, 9.889, 7.539], [1.851, 0.684, 2.436], [1.88, 5.17, 4.743], [0.665, 8.861, 6.766], [5.563, 6.289, 9.571], [10.439, 7.795, 9.331], [6.717, 0.128, 8.559], [0.587, 1.519, 4.907], [1.495, 5.098, 1.786], [0.754, 7.717, 0.499], [7.967, 4.728, 10.574], [10.542, 3.648, 1.267], [7.448, 1.837, 1.339], [3.295, 2.682, 4.456], [2.376, 2.539, 10.804], [5.36, 8.879, 2.046], [4.6, 4.972, 6.018], [8.611, 3.689, 6.664], [7.836, 7.133, 10.726], [1.194, 5.743, 9.803], [5.462, 9.115, 10.064], [4.735, 9.584, 6.303], [2.693, 8.31, 5.143], [8.493, 10.109, 1.711], [6.893, 9.772, 3.998], [5.109, 0.559, 1.035], [6.252, 1.308, 3.624], [9.342, 5.715, 8.081], [3.559, 10.37, 8.423], [6.178, 4.268, 8.139], [9.999, 1.317, 2.599], [4.62, 1.804, 9.562], [9.66, 0.999, 0.009], [2.191, 0.081, 6.322], [0.029, 10.056, 1.293], [4.825, 4.008, 2.656], [8.697, 9.615, 10.085], [3.504, 7.003, 0.475], [8.944, 1.62, 4.951], [10.26, 3.636, 4.0], [10.201, 1.437, 7.706], [6.428, 6.097, 1.585], [7.166, 9.772, 6.338], [6.171, 7.601, 4.946], [0.879, 4.187, 6.992], [4.555, 1.339, 6.81], [0.08, 6.573, 5.996], [6.891, 1.815, 6.352], [10.465, 3.449, 9.792], [7.202, 3.706, 4.486], [10.788, 10.016, 4.55], [3.765, 6.707, 3.313], [0.372, 6.919, 3.205], [2.121, 8.201, 9.062], [8.876, 8.034, 5.346], [8.231, 4.337, 1.979], [2.384, 1.822, 8.275], [4.206, 10.628, 4.086], [2.545, 10.114, 0.361], [4.568, 7.607, 7.709], [9.303, 6.492, 1.57], [2.447, 6.326, 7.132], [7.561, 7.649, 7.907]], "Si": [[3.207, 2.641, 9.436], [1.648, 10.198, 1.69], [7.938, 2.786, 5.555], [7.406, 8.655, 5.121], [1.339, 5.528, 6.222], [3.208, 0.704, 7.442], [7.902, 5.771, 1.002], [9.726, 0.218, 1.449], [10.244, 2.028, 4.043], [1.041, 7.344, 9.841]], "Zr": [[4.572, 8.478, 4.032], [4.331, 5.566, 7.901], [6.552, 3.185, 2.705], [9.674, 7.662, 7.31], [8.848, 2.943, 0.299], [4.238, 10.661, 10.461], [6.542, 10.794, 2.18], [2.561, 0.967, 4.26], [3.795, 4.674, 4.27], [2.844, 8.582, 7.201], [10.471, 5.105, 2.702], [2.223, 6.992, 1.953], [8.783, 0.291, 8.962], [7.451, 5.784, 8.886], [6.045, 9.032, 7.973], [5.811, 0.24, 5.411], [6.232, 2.233, 8.27], [10.184, 3.543, 7.839], [5.411, 7.403, 0.425], [0.704, 8.248, 4.662], [9.549, 8.287, 0.28], [1.133, 4.102, 10.915], [10.88, 10.837, 6.379]]}}, "run_times": ["melt and quench on the learned potential PET-MAD-S 1.6 (with VASP's single points, to correct its pressure), 6 runs (99 to 102 atoms): 3,960 to 11,798 s each on 4 vCPUs (AMD EPYC, Intel Xeon).", "r²SCAN+rVV10 relaxation in VASP, 6 runs (99 to 102 atoms): 288 to 762 s each on 16 vCPUs (AMD EPYC, Intel Xeon).", "r²SCAN response to a field in VASP, 4 runs (99 to 102 atoms): 1,722 to 2,469 s each on 16 vCPUs (AMD EPYC).", "r²SCAN+rVV10 force constants in VASP, 4 runs (99 to 102 atoms): 417 to 698 s each on 16 vCPUs (AMD EPYC, Intel Xeon).", "r²SCAN+rVV10 elastic constants in VASP, 6 runs (99 to 102 atoms): 712 to 1,103 s each on 16 vCPUs (AMD EPYC).", "HSE06 levels in VASP, 4 runs (99 to 102 atoms): 125 to 308 s each on 16 vCPUs (AMD EPYC, Intel Xeon).", "r²SCAN optical spectrum in VASP, 4 runs (99 to 102 atoms): 603 to 922 s each on 16 vCPUs (AMD EPYC)."]}